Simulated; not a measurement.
{"formula": "Ba4Ca5", "space_group": "I4/mmm", "property": "magnetic moments under pressure", "method": {"name": "r²SCAN, from cells of slightly less and more volume with the shape and atoms relaxed, at 0 K", "program": "dft", "known_error": "In our tests of r²SCAN on three strongly magnetic metals, the net moment's fall with pressure was within 12% of the measured one in two of them, but three times too small in YFe₂, and in 29 crystals whose d ln m/d ln V was 1 or more, another meta-GGA found no magnetic order in half, and typically differed by a factor of two in the rest."}, "caution": "Some of these results are doubtful; see the notes after them.", "values": {"log_moment_slope_with_log_volume": null, "hydrostatic_bulk_modulus_GPa": 10.8}, "structure": {"cell": {"a": 12.537, "c": 6.153}, "sites": [["Ba", "8i", 0.3213, 0, 0], ["Ca", "2a", 0, 0, 0], ["Ca", "8h", 0.3426, 0.3426, 0]], "relaxed_in": "r²SCAN", "starting_structure": "a calculated one from the Alexandria database"}, "ground_state": {"method": "r²SCAN", "program": "dft", "energy_above_hull_meV_per_atom": 36, "magnetic_order": "antiferromagnetic"}, "notes_on_the_results": {"notes": ["With 2% less and more volume (steps of 0.02 in ln V), and the shape and atoms relaxed, in the same magnetic order, the pressure changes by +0.21 and −0.22 GPa, which is a bulk modulus of 10.8 GPa. Each 1% of volume changes a by 0.32% and c by 0.36%.", "The integral of the spin density's size, which is 0.55 μB per atom, changes by +2.98% when squeezed and by +1.05% when stretched. Those make no single slope, as where the spin state changes. The squeezed side alone gives a d ln m/d ln V of −1.49 and the stretched side 0.52, and neither counts as a result.", "Its elastic constants didn't settle whether the structure is mechanically stable, and these results are for it with its symmetry kept.", "The remaining notes are on the crystal's structure and ground state.", "Only some starts reach its moments, and DFT often gives such a metal moments that the real one lacks, so this one's may not be real.", "In its magnetic order, a distortion strains the crystal by up to 0.3% and shifts atoms by up to 0.01 Å, which is averaged out in the structure that is given."]}, "run_times": {"this_property": ["r²SCAN relaxation in a fixed cell, 9 runs (18 atoms, 100 k-points, spin-polarised): from 2.1 min (1 step) to 4.9 min (4 steps) on 16 vCPUs (AMD EPYC), summing to 30 min."]}}